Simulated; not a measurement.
{"reaction": "[Ca(H₂O)₈]²⁺ + HPO₄²⁻ ⇌ [Ca(HPO₄)(H₂O)₇] + H₂O", "what": "Binding of HPO₄²⁻, to give Ca(II) with 1 × phosphate, at a net charge of 0", "ligand": {"name": "phosphate", "as_a_neutral_molecule": "H₃PO₄", "SMILES_without_its_movable_protons,_and_with_its_donors_numbered": "[O-:1]P([O-:2])([O-:3])=[O:4]"}, "about": "An equilibrium in water at 25 °C and infinite dilution, of the sort that decides what wet etches, cleans and polishes dissolve and keep in solution. A complex here has one central atom, and is given in its lowest form found, with whatever number of bound waters that has. Ions and ligands are crossed to fill series, so many of these species would really precipitate, polymerise or react further, or form too slowly to be seen, and none of that is considered.", "series": ["Binding of HPO₄²⁻, to give M(II) with 1 × phosphate, at a net charge of 0", "Binding of L, with a charge of −2, to give Ca(II) with 1 × L, at a net charge of 0", "Binding of HPO₄²⁻, to give Ca(II) with n × phosphate, at a net charge of +2 − 2n"], "method": {"solvent": "There are two models of the water, both inside a continuum. The fuller one gives each solute 12 explicit outer waters, beyond any that are bound to its centre. The other has no outer waters. The continuum has no hydrogen bonds, and hydrates small or highly charged ions too weakly, so without outer waters a reaction that neutralises charge is often too favourable by many powers of ten.", "structures": "The learned potential OrbMol-v2, with a cheap continuum and corrections from DFT, searched the number of bound waters, the donors, the protons' places, the shape and the conformation. The lowest forms were then relaxed in B3LYP-D4 by PySCF, in C-PCM water with SMD's radii, with def2-SVP on H to F, def2-TZVP on heavier atoms (less the main groups' f functions), and diffuse functions on N, chalcogens and halogens. They were ranked by their free energy in ωB97M-V, the main method, less 8 kJ/mol for each bound water, which is our estimate of its gain from outer waters. The lowest was given outer waters, as were any close second and any likely form with one or two more bound waters, which may last only among outer ones. The lowest of those was then taken, by that method and the potential's vibrations, or by DFT's own where those were in doubt. It's used in every method. The model with no outer waters uses the form from which that cluster was begun, which needn't be its own lowest. Except under its clusters, a species is described below as it is with no outer waters.", "outer_waters": "The learned potential searched about 250 arrangements of the outer waters on that form, and B3LYP-D4 relaxed the whole of the likeliest cluster in which the solute keeps its protons and ligands. Its vibrations are from one-sided differences of DFT's forces, less the potential's estimate of their anharmonic error. A solute X has the chemical potential of X(H₂O)₁₂, less that of (H₂O)₁₂ at a twelfth of the liquid's concentration. One minimum so stands for the liquid's many arrangements. Bound waters may come off as it relaxes, which leaves more than 12 outer ones, and those further ones are subtracted at water's own chemical potential. The solute's conformation isn't searched again among the waters, so it may keep an inner hydrogen bond that they would really open. A free ligand, or an ion with only water's ligands, usually has the mean of two or three independent searches. Any CCSD(T) value with outer waters is ωB97M-V's, plus what CCSD(T) changes in the reaction without them, in which each proton is for this counted as H₃O⁺ less H₂O. There is none if a species has another form among the waters.", "free_energies": "All methods share the terms for nuclear motion: a rigid rotor with B3LYP-D4's unscaled harmonic vibrations, from differences of its forces, with Grimme's free-rotor entropy for modes under about 100 cm⁻¹. Small imaginary wavenumbers, which waters' nearly free turns often give, count as real. The terms include the spin's multiplicity and the symmetry number, which for a complex and its clusters is that of its donors on the nearest ideal polyhedron, halved if it's chiral and its ligand isn't. A linear complex has the whole molecule's, if that is larger. Other forms, conformers and orbital degeneracy aren't counted. Solutes are at 1 mol/L, and water is the pure liquid.", "energies": "Final energies are single points by PySCF, in the def2-TZVPD basis with density fitting, in SMD's continuum of water at 25 °C, with SMD18's radii for Br and I and at least 2 Å for each metal. Elements past Kr have def2's scalar-relativistic core potentials, and there is no other relativity, no spin–orbit coupling and no counterpoise correction. The second continuum is C-PCM, with 1.2 times the van der Waals radii (1.32 Å for H, and at least 2.4 Å for metals) and no surface tensions. The values in a vacuum are on the same structures. There most ions with two or more negative charges don't bind their last electrons, which only the basis holds in.", "water": "With outer waters, a water molecule's chemical potential is the step from (H₂O)₁₂ to (H₂O)₁₃, by the means of about 16 searches of each. Without them, it's that of one molecule in the continuum, at 55.34 mol/L.", "properties": "Charges, spins and Wiberg's bond orders are of ωB97M-V's orbitals in SMD, in intrinsic atomic orbitals that are built on the free atoms' Hartree–Fock orbitals. The frontier levels are that calculation's too, where the lowest empty one is often a diffuse state, and the dipole is about the centre of mass.", "tests": "Of 464 species that were searched again with twice the starts, 13 came out over 14 kJ/mol lower with outer waters, which is 2.5 powers of ten in a constant, and 13 as much higher. The largest fall was 25 kJ/mol. Of 925 searches of outer waters on ions that had several, 1 ended over 25 kJ/mol above their middle one, or the lower of two. Such a stray is left out, but wouldn't be noticed in a complex with a ligand, which nearly always has only one. In 189 reactions with no outer waters, ωB97M-V/def2-QZVPPD was 2.9 kJ/mol from the main method on average (4.2% of their free energies' mean size). In 189 reactions with no outer waters, ωB97M-V by Psi4 was 0.9 kJ/mol from the main method on average (1.3% of their free energies' mean size).", "runs": "The runs below include those on rival forms, whose warnings needn't apply to the forms that are used."}, "results": [{"model": "with 12 outer waters", "equation": "[Ca(H₂O)₈]²⁺ + HPO₄²⁻ ⇌ [Ca(HPO₄)(H₂O)₇] + H₂O", "known_error": "Against 553 binding constants that were measured, or follow from measured constants, ωB97M-V's values with 12 outer waters were 2.5 powers of ten off on average (50% of their mean size), with a mean error of +1.8. The other methods' average misses were: PBE0-D3(BJ) 3.3, r²SCAN-D4 2.9, CCSD(T) 2.5 (on 131). Between like-charged cases that differ only in the ion or the ligand, the 2741 changes were off by 67% of their measured mean size, and 92% of the 1754 of a power of ten or more had the right sign. Within one oxidation state, the 2708 changes were off by 67% of their measured mean size, and 92% of the 1736 of a power of ten or more had the right sign. The check of ωB97M-V, whose marks were 2 powers of ten, 50% and 85%, was missed. For the 270 with a ligand that we class, like this one, as binding by one donor, the mean error was +0.3, with a standard deviation of 1.9. For the 77 with this case's charges, the mean error was +2.1, with a standard deviation of 2.1. For the 14 with this ion, the mean error was +2.7, with a standard deviation of 3.2. For the 30 with this ligand, the mean error was −0.5, with a standard deviation of 2.0.", "scatter": "Independent searches of one solute's outer waters scatter by about 6 kJ/mol, which here is a standard deviation of about 1.4 in the value.", "log₁₀ K of binding": {"ωB97M-V": 5.2, "PBE0-D3(BJ)": 6.1, "r²SCAN-D4": 5.1}, "agreement": "The 3 methods agree in sign, and span 1.0, or 19% of ωB97M-V's value. They share the structures and the model of the water, whose errors aren't in that spread."}, {"model": "with no outer waters", "equation": "[Ca(H₂O)₉]²⁺ + HPO₄²⁻ ⇌ [Ca(HPO₄)(H₂O)₇] + 2 H₂O", "known_error": "Against 553 binding constants that were measured, or follow from measured constants, ωB97M-V's values with no outer waters were 9.3 powers of ten off on average (185% of their mean size), with a mean error of +9.3. The other methods' average misses were: PBE0-D3(BJ) 10.0, r²SCAN-D4 10.1, LC-ωPBE-D3(BJ) 10.4, CCSD(T) 9.1 (on 188). Between like-charged cases that differ only in the ion or the ligand, the 2741 changes were off by 121% of their measured mean size, and 93% of the 1754 of a power of ten or more had the right sign. Within one oxidation state, the 2708 changes were off by 120% of their measured mean size, and 93% of the 1736 of a power of ten or more had the right sign. The check of ωB97M-V, whose marks were 2 powers of ten, 50% and 85%, was missed. For the 270 with a ligand that we class, like this one, as binding by one donor, the mean error was +6.9, with a standard deviation of 5.1. For the 77 with this case's charges, the mean error was +10.2, with a standard deviation of 3.4. For the 14 with this ion, the mean error was +9.7, with a standard deviation of 5.2. For the 30 with this ligand, the mean error was +6.5, with a standard deviation of 3.8.", "log₁₀ K of binding": {"ωB97M-V": 11.6, "PBE0-D3(BJ)": 13.3, "r²SCAN-D4": 13.0, "LC-ωPBE-D3(BJ)": 12.8}, "agreement": "The 4 methods agree in sign, and span 1.7, or 15% of ωB97M-V's value. They share the structures and the model of the water, whose errors aren't in that spread.", "in_another_continuum": {"ωB97M-V in C-PCM": 17.6}}], "free_energy's_parts_kJ_per_mol": {"ωB97M-V energy in a vacuum": -1561.8, "ωB97M-V SMD solvation": 1483.9, "B3LYP-D4 nuclear motion, with spin and symmetry": 11.4, "total with no outer waters": -66.5, "ωB97M-V change to the model with outer waters": 36.9, "total with 12 outer waters": -29.5}, "species": [{"species": "[Ca(H₂O)₉]²⁺", "spin": "singlet", "coordination_number": 9, "shape": "tricapped trigonal prismatic", "bonds_to_the_centre": [{"donor": "H₂O", "B3LYP-D4_lengths_Å": [2.472, 2.479, 2.487, 2.487, 2.497, 2.512, 2.567, 2.656, 2.677], "ωB97M-V_bond_orders": [0.06, 0.06, 0.05, 0.06, 0.05, 0.05, 0.04, 0.04, 0.04]}], "ωB97M-V_charges_e": {"Ca": 1.75, "H₂O, on average": 0.03}, "most_positive_proton": {"on": "O", "ωB97M-V_charge_e": 0.421, "B3LYP-D4_bond_length_Å": 0.97}, "ωB97M-V_levels_eV": {"highest filled": -11.918, "lowest empty": 0.294}, "ωB97M-V_dipole_D": 3.21, "ωB97M-V_SMD_solvation_energy_kJ_per_mol": -825.2, "B3LYP-D4_zero_point_energy_kJ_per_mol": 558.8, "symmetry_number": 6, "searched": {"relaxations by the learned potential": 264, "constitutions ranked by DFT": 12, "forms that DFT began to relax": 6}, "other_forms": [{"form": "[Ca(H₂O)₈]²⁺", "spin": "singlet", "shape": "square antiprismatic", "donors": {"H₂O": 8}, "free_energy_above_it_with_no_outer_waters_kJ_per_mol": {"ωB97M-V": -18.5, "PBE0-D3(BJ)": -20.8, "r²SCAN-D4": -16.7, "LC-ωPBE-D3(BJ)": -23.5}}, {"form": "[Ca(H₂O)₇]²⁺", "spin": "singlet", "shape": "pentagonal bipyramidal", "donors": {"H₂O": 7}, "free_energy_above_it_with_no_outer_waters_kJ_per_mol": {"ωB97M-V": -15.8, "PBE0-D3(BJ)": -21.1, "r²SCAN-D4": -13.0, "LC-ωPBE-D3(BJ)": -25.9}}], "forms_compared_with_outer_waters": {"about": "Each is from its own search, and as DFT left it. Their free energies are by ωB97M-V and the learned potential's vibrations, and are unsure by about 10 kJ/mol. ", "forms": [{"form": "[Ca(H₂O)₈]²⁺", "spin": "singlet", "shape": "dodecahedral", "donors": {"H₂O": 8}, "free_energy_kJ_per_mol": 0}, {"form": "[Ca(H₂O)₈]²⁺", "spin": "singlet", "shape": "square antiprismatic", "donors": {"H₂O": 8}}]}, "its_clusters_with_outer_waters": [{"its_form_in_this_cluster": {"form": "[Ca(H₂O)₈]²⁺", "spin": "singlet", "shape": "dodecahedral", "donors": {"H₂O": 8}}, "hydrogen_bonds_given_to_the_outer_waters": 13, "hydrogen_bonds_taken_from_them": 6, "ωB97M-V_charge_on_them_e": 0.41, "B3LYP-D4_bonds_to_the_centre_Å": {"H₂O": [2.457, 2.47, 2.472, 2.488, 2.489, 2.501, 2.555, 2.726]}, "ωB97M-V_chemical_potential_less_that_with_no_outer_waters_kJ_per_mol": 3.6}, {"its_form_in_this_cluster": {"form": "[Ca(H₂O)₈]²⁺", "spin": "singlet", "shape": "square antiprismatic", "donors": {"H₂O": 8}}, "hydrogen_bonds_given_to_the_outer_waters": 13, "hydrogen_bonds_taken_from_them": 5, "ωB97M-V_charge_on_them_e": 0.48, "B3LYP-D4_bonds_to_the_centre_Å": {"H₂O": [2.448, 2.454, 2.456, 2.528, 2.542, 2.543, 2.567, 2.571]}, "ωB97M-V_chemical_potential_less_that_with_no_outer_waters_kJ_per_mol": 7.1}]}, {"species": "HPO₄²⁻", "spin": "singlet", "the_ligands'_movable_protons_are_on": {"phosphoryl O": 1}, "most_positive_proton": {"on": "O", "ωB97M-V_charge_e": 0.405, "B3LYP-D4_bond_length_Å": 0.97}, "ωB97M-V_most_negative_donor's_charge_e": -1.22, "ωB97M-V_levels_eV": {"highest filled": -8.876, "lowest empty": 1.12}, "ωB97M-V_dipole_D": 5.08, "ωB97M-V_SMD_solvation_energy_kJ_per_mol": -1017.7, "B3LYP-D4_zero_point_energy_kJ_per_mol": 65.9, "symmetry_number": 1, "searched": {"relaxations by the learned potential": 176, "constitutions ranked by DFT": 1, "forms that DFT began to relax": 3}, "its_clusters_with_outer_waters": [{"hydrogen_bonds_given_to_the_outer_waters": 1, "hydrogen_bonds_taken_from_them": 10, "ωB97M-V_charge_on_them_e": -0.66, "ωB97M-V_chemical_potential_less_that_with_no_outer_waters_kJ_per_mol": -61.8}, {"hydrogen_bonds_given_to_the_outer_waters": 1, "hydrogen_bonds_taken_from_them": 8, "ωB97M-V_charge_on_them_e": -0.56, "ωB97M-V_chemical_potential_less_that_with_no_outer_waters_kJ_per_mol": -60.8}, {"hydrogen_bonds_given_to_the_outer_waters": 1, "hydrogen_bonds_taken_from_them": 10, "ωB97M-V_charge_on_them_e": -0.68, "ωB97M-V_chemical_potential_less_that_with_no_outer_waters_kJ_per_mol": -68.3}]}, {"species": "[Ca(HPO₄)(H₂O)₇]", "spin": "singlet", "coordination_number": 8, "shape": "dodecahedral", "bonds_to_the_centre": [{"donor": "phosphoryl O of HPO₄", "B3LYP-D4_lengths_Å": [2.406], "ωB97M-V_bond_orders": [0.06]}, {"donor": "H₂O", "B3LYP-D4_lengths_Å": [2.429, 2.442, 2.473, 2.518, 2.526, 2.541, 2.602], "ωB97M-V_bond_orders": [0.06, 0.06, 0.05, 0.05, 0.05, 0.05, 0.04]}], "ωB97M-V_charges_e": {"Ca": 1.75, "HPO₄": -1.67, "H₂O, on average": -0.01}, "the_ligands'_movable_protons_are_on": {"phosphoryl O": 1}, "most_positive_proton": {"on": "O", "ωB97M-V_charge_e": 0.425, "B3LYP-D4_bond_length_Å": 0.969}, "ωB97M-V_levels_eV": {"highest filled": -9.62, "lowest empty": 0.464}, "ωB97M-V_dipole_D": 25.33, "ωB97M-V_SMD_solvation_energy_kJ_per_mol": -297.4, "B3LYP-D4_zero_point_energy_kJ_per_mol": 513.9, "symmetry_number": 1, "searched": {"relaxations by the learned potential": 660, "constitutions ranked by DFT": 94, "forms that DFT began to relax": 11}, "other_forms": [{"form": "[Ca(HPO₄)(H₂O)₆]", "spin": "singlet", "shape": "pentagonal bipyramidal", "donors": {"phosphoryl O of HPO₄": 1, "H₂O": 6}, "the_ligands'_movable_protons_are_on": {"phosphoryl O": 1}, "free_energy_above_it_with_no_outer_waters_kJ_per_mol": {"ωB97M-V": -5.0, "PBE0-D3(BJ)": -8.7, "r²SCAN-D4": -2.6, "LC-ωPBE-D3(BJ)": -9.6}}, {"form": "[Ca(HPO₄)(H₂O)₅]", "spin": "singlet", "shape": "octahedral", "donors": {"phosphoryl O of HPO₄": 1, "H₂O": 5}, "the_ligands'_movable_protons_are_on": {"phosphoryl O": 1}, "free_energy_above_it_with_no_outer_waters_kJ_per_mol": {"ωB97M-V": -3.6, "PBE0-D3(BJ)": -10.2, "r²SCAN-D4": 1.4, "LC-ωPBE-D3(BJ)": -13.5}}], "B3LYP-D4_harmonic_wavenumbers_cm⁻¹": "36 39 66 73 76 91 94 100 104 106 121 124 128 132 134 143 148 154 166 172 184 198 205 211 220 229 237 248 254 261 281 294 327 344 350 365 378 382 386 397 402 458 487 494 508 526 536 706 758 774 831 887 966 1012 1043 1105 1570 1577 1579 1580 1600 1603 1612 3272 3325 3390 3450 3769 3769 3769 3772 3816 3817 3820 3822 3847 3848 3852", "B3LYP-D4_atoms_Å": "Ca 0.000 0.000 0.000; O 1.293 -1.914 0.672; P 2.700 -1.663 1.229; O 3.450 -3.107 1.359; O 3.501 -0.805 0.243; O 2.671 -1.126 2.648; O -1.304 -1.971 1.087; O -1.937 1.240 0.822; O -0.298 1.847 -1.618; O -1.434 -0.973 -1.702; O 1.681 -0.547 -1.825; O 2.012 1.487 0.287; O 0.322 0.265 2.491; H 0.420 1.163 2.841; H 2.733 0.807 0.312; H -1.175 2.210 -1.817; H -1.630 -1.807 1.984; H -1.540 -0.597 -2.590; H -2.408 0.937 1.613; H 1.931 0.174 -2.421; H -0.373 -2.274 1.200; H 2.077 1.952 1.135; H 3.582 -3.539 0.499; H -2.284 -1.389 -1.494; H 0.277 2.621 -1.517; H 1.183 -0.189 2.692; H 2.474 -0.700 -1.254; H -2.627 1.572 0.227", "forms_compared_with_outer_waters": {"about": "Each is from its own search, and as DFT left it. Their free energies are by ωB97M-V and the learned potential's vibrations, and are unsure by about 10 kJ/mol. ", "forms": [{"form": "[Ca(HPO₄)(H₂O)₇]", "spin": "singlet", "shape": "square antiprismatic", "donors": {"phosphoryl O of HPO₄": 1, "H₂O": 7}, "the_ligands'_movable_protons_are_on": {"phosphoryl O": 1}, "free_energy_kJ_per_mol": 0}, {"form": "[Ca(HPO₄)(H₂O)₆]", "spin": "singlet", "shape": "capped octahedral", "donors": {"phosphoryl O of HPO₄": 1, "H₂O": 6}, "the_ligands'_movable_protons_are_on": {"phosphoryl O": 1}, "free_energy_kJ_per_mol": 26}]}, "its_clusters_with_outer_waters": [{"hydrogen_bonds_given_to_the_outer_waters": 11, "hydrogen_bonds_taken_from_them": 10, "ωB97M-V_charge_on_them_e": -0.08, "B3LYP-D4_bonds_to_the_centre_Å": {"phosphoryl O of HPO₄": [2.365], "H₂O": [2.465, 2.472, 2.504, 2.515, 2.528, 2.582, 2.645]}, "ωB97M-V_chemical_potential_less_that_with_no_outer_waters_kJ_per_mol": -39.4}], "the_first_cluster's_B3LYP-D4_atoms_Å": "Ca 0.000 0.000 0.000; O 1.395 -1.767 0.726; P 2.556 -1.754 1.717; O 3.269 -3.198 1.668; O 3.600 -0.698 1.320; O 2.064 -1.598 3.156; O -1.544 -1.615 1.182; O -1.814 1.518 0.694; O -0.183 1.910 -1.727; O -1.700 -0.764 -1.689; O 1.290 -0.746 -1.973; O 2.126 1.299 0.251; O 0.320 0.511 2.576; H 0.846 1.328 2.710; H 2.758 0.612 0.591; H -0.749 2.652 -1.465; H -2.366 -1.193 1.475; H -1.412 -0.554 -2.606; H -2.136 1.341 1.604; H 1.148 -0.372 -2.855; H -1.148 -2.010 2.005; H 2.081 1.954 0.981; H 3.440 -3.513 0.742; H -1.864 -1.732 -1.645; H 0.704 2.301 -1.921; H 0.891 -0.210 2.928; H 2.264 -0.871 -1.864; H -2.601 1.428 0.110; O 3.951 -1.228 -1.423; H 3.879 -2.205 -1.385; H 3.937 -0.965 -0.473; O 3.450 -3.967 -0.956; H 3.907 -4.780 -1.220; H 2.483 -4.156 -1.021; O 2.103 2.643 2.668; H 2.988 2.260 2.898; H 2.113 3.569 2.951; O -0.399 -2.716 3.380; H -0.799 -2.387 4.199; H 0.519 -2.336 3.370; O -1.926 -3.374 -0.873; H -2.725 -3.922 -0.836; H -1.895 -2.874 -0.020; O -2.259 0.756 3.351; H -2.356 1.462 4.007; H -1.283 0.636 3.238; O -0.662 0.403 -3.960; H -1.235 0.767 -4.651; H -0.558 1.119 -3.290; O 0.784 -4.084 -0.473; H 0.961 -3.232 0.006; H -0.141 -4.000 -0.777; O 4.377 1.204 3.048; H 4.155 0.481 2.398; H 5.243 1.547 2.782; O -3.812 0.863 -1.100; H -3.944 1.472 -1.842; H -3.127 0.220 -1.413; O 3.553 -0.505 5.155; H 3.006 -0.969 4.475; H 3.996 0.182 4.619; O 2.431 2.663 -2.049; H 2.509 2.128 -1.219; H 2.829 2.116 -2.743"}], "run_times": ["a search by a learned potential (OrbMol-v2, with a cheap continuum), with single points by B3LYP-D4 in C-PCM water in PySCF, 3 runs (3 to 28 atoms): 18 to 263 s each on 8 vCPUs (AMD EPYC).", "relaxation of the likeliest forms by B3LYP-D4 in C-PCM water, in PySCF, 4 runs (19 to 28 atoms): 113 to 1,302 s each on 8 vCPUs (AMD EPYC, Intel Xeon).", "a search by a learned potential (OrbMol-v2, with a cheap continuum), with single points and forces by B3LYP-D4 in C-PCM water in PySCF (28 atoms): 265 s on 8 vCPUs (AMD EPYC).", "relaxation of the likeliest forms by B3LYP-D4 in C-PCM water, in PySCF, 2 runs (3 to 6 atoms): 17 to 89 s each on 4 vCPUs (AMD EPYC, Intel Xeon).", "vibrations by B3LYP-D4 in C-PCM water, in PySCF, 2 runs (3 to 6 atoms): 5 to 32 s each on 4 vCPUs (AMD EPYC).", "def2-TZVPD single points in PySCF, in four functionals in SMD water, and in ωB97M-V also in C-PCM and a vacuum, 10 runs (3 to 28 atoms): 11 to 1,006 s each on 4 vCPUs (AMD EPYC, Intel Xeon).", "vibrations by B3LYP-D4 in C-PCM water, in PySCF, 7 runs (22 to 28 atoms): 368 to 1,324 s each on 16 vCPUs (AMD EPYC, Intel Xeon).", "a search of outer waters by a learned potential (OrbMol-v2, with a cheap continuum), 9 runs (42 to 64 atoms): 477 to 1,670 s each on 32 vCPUs (AMD EPYC, Intel Xeon).", "relaxation with outer waters by B3LYP-D4 in C-PCM water, in PySCF, 7 runs (42 to 64 atoms): 444 to 1,506 s each on 16 vCPUs (AMD EPYC, Intel Xeon).", "def2-TZVPD single points in PySCF, in three functionals in SMD water, 6 runs (61 to 64 atoms): 722 to 1,237 s each on 32 vCPUs (AMD EPYC, Intel Xeon).", "vibrations with outer waters by B3LYP-D4 in C-PCM water, in PySCF, 13 runs (42 to 64 atoms): 1,220 to 4,871 s each on 32 vCPUs (AMD EPYC, Intel Xeon).", "def2-TZVPD single points in PySCF, in three functionals in SMD water, 3 runs (42 atoms): 458 to 508 s each on 16 vCPUs (AMD EPYC).", "a search by a learned potential (OrbMol-v2, with a cheap continuum), with single points by B3LYP-D4 in C-PCM water in PySCF (28 atoms): 586 s on 16 vCPUs (AMD EPYC).", "relaxation of the likeliest forms by B3LYP-D4 in C-PCM water, in PySCF (28 atoms): 960 s on 16 vCPUs (AMD EPYC).", "a search by a learned potential (OrbMol-v2, with a cheap continuum), with single points and forces by B3LYP-D4 in C-PCM water in PySCF, 2 runs (28 atoms): 684 to 691 s each on 16 vCPUs (AMD EPYC).", "def2-TZVPD single points in PySCF, in four functionals in SMD water, and in ωB97M-V also in C-PCM and a vacuum, 2 runs (28 atoms): 534 to 635 s each on 8 vCPUs (AMD EPYC).", "relaxation with outer waters by B3LYP-D4 in C-PCM water, in PySCF, 2 runs (61 to 64 atoms): 712 to 1,741 s each on 32 vCPUs (AMD EPYC)."]}